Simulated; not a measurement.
{"formula": "Mg14ZrNi", "space_group": "P-6m2", "property": "relaxed structure and formation energy", "method": {"name": "r²SCAN", "program": "dft", "known_error": "On alloys and other crystals with few anions or none in our tests, it missed measured formation enthalpies by 0.05 eV per atom and volumes by 1.5% on average. Its competing phases and elements may have used any of our builds. Put on one zero, their energies agreed within 0.13 meV per atom in nine of ten, but about one magnetic run in fifty ended in another state."}, "notes": ["A learned potential took the relaxation's first steps, and DFT finished it. No distortion of lower symmetry was looked for, except any that an order of spins or orbitals brings, so the crystal may be unstable against one.", "The hull is built from a list of measured and predicted phases of these elements, in the same method. Most of those were relaxed by a learned potential and then loosely by DFT, which in a few left the potential's cell as it was.", "In our tests the cohesive energies of 22 transition metals missed by 0.4 eV per atom on average, and a compound carries its elements' errors in proportion.", "The states at the Fermi level are averaged over about 0.1 eV.", "A label such as Mg1 counts that element's sites, in the structure's order.", "The formation energy is relative to hcp Mg, ω-Zr (lower in r²SCAN than its usual form) and ferromagnetic fcc Ni.", "The relaxed crystal is itself among the listed phases, one from the Materials Project."], "structure": {"cell": {"a": 6.284, "c": 9.931}, "sites": [["Mg", "2g", 0, 0, 0.2373], ["Mg", "3j", 0.8271, 0.1729, 0], ["Mg", "3k", 0.8367, 0.1633, 0.5], ["Mg", "6n", 0.4919, 0.5081, 0.2627], ["Zr", "1c", "1/3", "2/3", 0], ["Ni", "1d", "1/3", "2/3", 0.5]], "relaxed_in": "r²SCAN", "before_relaxation": {"source": "a calculated one from the Alexandria database", "space_group": "P-6m2", "cell": {"a": 6.314, "c": 9.948}, "sites": [["Mg", "2g", 0, 0, 0.2385], ["Mg", "3j", 0.8274, 0.1726, 0], ["Mg", "3k", 0.8367, 0.1633, 0.5], ["Mg", "6n", 0.4922, 0.5078, 0.2619], ["Zr", "1c", "1/3", "2/3", 0], ["Ni", "1d", "1/3", "2/3", 0.5]]}}, "values": {"formation_energy_eV_per_atom": 0.051, "energy_above_hull_meV_per_atom": 109, "cohesive_energy_eV_per_atom": 2.09, "band_gap_eV": 0.0, "states_at_fermi_level_per_eV_per_atom": 0.37, "unenhanced_sommerfeld_coefficient_mJ_per_K2_per_mol_of_atoms": 0.87, "density_g_per_cm3": 2.4, "volume_Å3_per_atom": 21.23, "magnetic_order": "none", "dimensions_of_bonding": 3, "is_polar": false, "nearest_neighbours_Å": {"Mg–Ni": 2.92, "Mg–Mg": 2.99, "Mg–Zr": 3.13}, "neighbours": {"Mg1": "12 Mg (3 at 3.02, 6 at 3.15 and 3 at 3.16 Å) [anticuboctahedron]", "Mg2": "10 Mg (4 at 3.02, 4 at 3.19 and 2 at 3.26 Å) and 2 Zr at 3.14 Å [anticuboctahedron]", "Mg3": "10 Mg at 3.01 to 3.20 Å and 2 Ni at 3.14 Å [anticuboctahedron]", "Mg4": "1 Ni at 2.92 Å, 10 Mg at 2.99 to 3.30 Å and 1 Zr at 3.13 Å [anticuboctahedron]", "Zr": "12 Mg (6 at 3.13 and 6 at 3.14 Å) [anticuboctahedron]", "Ni": "12 Mg (6 at 2.92 and 6 at 3.14 Å) [anticuboctahedron]"}, "lowest_mixture_of_other_formulas": [{"formula": "Mg", "share_of_atoms": 0.844}, {"formula": "MgZr2Ni2", "space_group": "P4/mbm", "share_of_atoms": 0.156, "formation_energy_eV_per_atom": -0.37, "structure_is_from": "OQMD"}], "energy_above_that_mixture_meV_per_atom": 109}, "notes_on_the_results": {"notes": ["Another structure of this formula, one from the Materials Project in space group Amm2, lies 10 meV per atom below the crystal. That structure has a formation energy of 0.041 eV per atom and 21.3 Å³ per atom, and is listed with 16 atoms in its primitive cell. On its own mesh of k-points, that structure's gap is zero in r²SCAN.", "No lower state came from starting with parallel or opposed spins."]}, "run_times": {"relaxation_and_ground_state": ["The learned potential PET-OMat, first guess at the structure, which DFT may not use (16 atoms): 9 s on 4 vCPUs (AMD EPYC).", "r²SCAN single point, 4 runs (16 atoms): from 25 s (144 k-points, light settings) to 81 s (144 k-points, spin-polarised, light settings) on 4 vCPUs (Intel Xeon), summing to 3.2 min.", "r²SCAN single point, 4 runs: from 30 s (16 atoms, 847 k-points) to 1.8 min (32 atoms, 72 k-points, spin-polarised, light settings) on 16 vCPUs (Intel Xeon), summing to 4.5 min.", "r²SCAN relaxation, 2 runs (16 atoms): 16 s (144 k-points, 5 steps) and 30 s (847 k-points, 4 steps) on 16 vCPUs (Intel Xeon).", "r²SCAN single point with band energies (16 atoms, 196 k-points, bands at 88 k-points): 35 s on 16 vCPUs (Intel Xeon).", "Together these used 1.8 vCPU-hours."]}}